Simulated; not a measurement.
{"formula": "SnTe2", "space_group": "Ibam", "property": "orbital make-up of the electronic states", "method": {"name": "r²SCAN+rVV10, with Löwdin's projections of the states", "program": "our DFT code", "known_error": "In our tests on 61 crystals, our DFT code and VASP agreed within 0.05 eV on a centre and 1 point on a share nine times in ten, but another choice of orbitals often changes a share by 10 to 60% of itself, and typically moves a centre by 0.1 eV, or by 0.3 for an early metal's d and 0.7 for a metal's p."}, "notes": ["Our DFT code projects the states on free atoms' orbitals, made orthogonal by Löwdin's method, and our own script averages over energy, so counts and shares are approximate.", "A shell's centre is the mean energy of the middle 80% of its filled states, over all its element's atoms, and its marks are the means around their 10% and 90% points. Its count includes its share of the bonds, so a formally empty shell has one too.", "Energies are from the valence-band top, and states are counted down to −17 eV. A shell may have gaps between its marks, so its centre is a mean and needn't be a level. Weight in a distant band can pull a mark far out, and the centre too.", "The shares of the highest filled and the lowest empty state are means over any states that are degenerate with them. Those within 0.3 eV can differ, since a flatter band nearby can outweigh that state.", "The rest of the states lies in shells that aren't named, such as most elements' outer s, or in no orbital, as between the atoms.", "These states are calculated without spin–orbit coupling, which would split Sn 5p and Te 5p, and could mix or swap the make-up of the band edges.", "The remaining notes are on the crystal's structure and ground state.", "With spin–orbit coupling a gap in r²SCAN+rVV10 is usually too narrow, so it needn't be nearer the real one than the gap without."], "caution": "The crystal's structure or ground state is in some doubt; see the notes after the results.", "values": {"filled_shells": {"Sn 5s": {"electrons_per_atom": 1.4, "centre_eV": -7.73, "lower_mark_eV": -12.0, "upper_mark_eV": -5.3}, "Sn 5p": {"electrons_per_atom": 2.2, "centre_eV": null, "lower_mark_eV": null, "upper_mark_eV": -1.6}, "Te 5s": {"electrons_per_atom": 1.8, "centre_eV": -10.49, "lower_mark_eV": -12.0, "upper_mark_eV": -5.6}, "Te 5p": {"electrons_per_atom": 4.3, "centre_eV": -1.91, "lower_mark_eV": -4.8, "upper_mark_eV": -0.4}}, "shares_within_0.3_eV_of_the_valence_band_top_percent": {"Te 5p": 97, "Sn 5p": 1, "the rest": 2}, "shares_within_0.3_eV_of_the_conduction_band_bottom_percent": {"Te 5p": 65, "Sn 5s": 31, "Sn 5p": 2, "the rest": 2}, "shares_of_the_highest_filled_state_percent": {"Te 5p": 98, "Te 5s": 1, "the rest": 1}, "shares_of_the_lowest_empty_state_percent": {"Te 5p": 65, "Sn 5s": 32, "the rest": 2}}, "structure": {"cell": {"a": 6.916, "b": 9.715, "c": 7.017}, "sites": [["Sn", "4a", 0, 0, 0.25], ["Te", "8j", 0.2634, 0.3559, 0]], "relaxed_in": "r²SCAN+rVV10", "starting_structure": "a calculated one from the Open Quantum Materials Database"}, "ground_state": {"method": "r²SCAN+rVV10", "program": "our DFT code", "energy_above_hull_meV_per_atom": 101, "magnetic_order": "none"}, "notes_on_the_results": {"notes": ["Part of Sn 5p lies far down, among the s bands, which pull its lower mark down to −11.0 eV, and can pull its centre too, which comes out at −4.34 eV, so neither is given as a value.", "The remaining notes are on the crystal's structure and ground state.", "The crystal's relaxation moved far from the starting structure.", "Another structure of this formula, one built by analogy with a form of SnS₂, in space group P6_3mc, lies 58 meV per atom below the crystal.", "In r²SCAN+rVV10, a gap as narrow as this crystal's is often half the real one, or less."]}, "run_times": {"this_property": ["Our DFT code, r²SCAN+rVV10 single point with density of states (6 atoms, 5×5×5 k-mesh, 10×10×10 k-mesh for the density of states): 20 s on 16 vCPUs (Intel Xeon)."]}}